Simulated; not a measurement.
{"formula": "YSc2In3Se6", "space_group": "C2/m", "property": "self-trapping of a carrier as a small polaron", "of": {"carrier": "hole"}, "method": {"name": "r²SCAN+rVV10 supercell at one k-point, searched from several distortions in PBEsol, with the carrier's self-interaction avoided by taking its energy from an orbital of the distorted, neutral cell and its forces from a run with a twentieth of it", "program": "VASP 6.6.1, with our DFT code for the permittivities", "known_error": "In 34 cases in oxides and halides, of which only three were free holes, it agreed with measurement on whether a carrier traps itself."}, "notes": ["A starting distortion around a single atom was calculated for Se and In, and for no other element.", "Only a few of the crystal's bonds and sites were distorted, so a trap elsewhere isn't ruled out."], "caution": "The crystal's structure or ground state is in some doubt; see the notes after the results.", "structure": {"cell": {"a": 6.879, "b": 11.895, "c": 7.959, "beta": 106.67}, "sites": [["Y", "2a", 0, 0, 0], ["Sc", "4g", 0, 0.3332, 0], ["In", "2d", 0, 0.5, 0.5], ["In", "4h", 0, 0.1625, 0.5], ["Se", "4i", 0.2799, 0, 0.7994], ["Se", "8j", 0.2414, 0.1733, 0.2053]], "relaxed_in": "r²SCAN+rVV10", "starting_structure": "a calculated one from the Alexandria database"}, "values": {"trapping_energy_eV": 0.0}, "ground_state": {"method": "r²SCAN+rVV10", "program": "our DFT code", "energy_above_hull_meV_per_atom": 40, "magnetic_order": "none"}, "notes_on_the_results": {"notes": ["The supercell has 48 atoms, and its images lie 11.2 Å apart. In that cell, at one mean-value k-point, away from Γ, VASP relaxed seven starting distortions with PBEsol, in which none bound the hole, and then the likeliest of them with r²SCAN+rVV10. In r²SCAN+rVV10, at that k-point, the undistorted cell's highest filled orbital is 62% on Se, 26% on In and 9% on Sc, counting only what lies within spheres about the atoms.", "No self-trapped hole was found. From the likeliest starting structure it spread too far to count as localised in both functionals, even when the forces that it exerts on the atoms were artificially increased. So the trapping energy is given as 0. A large polaron, wider than the cell, isn't ruled out.", "The remaining notes are on the crystal's structure and ground state.", "In r²SCAN+rVV10, a gap as narrow as this crystal's is often half the real one, or less."]}, "run_times": {"this_property": ["Our DFT code, r²SCAN single point (12 atoms, 30 k-points): 13 s on 4 vCPUs (AMD EPYC).", "Our DFT code, r²SCAN single point (12 atoms, 160 k-points): 11 s on 16 vCPUs (AMD EPYC).", "Our DFT code, r²SCAN single point with band energies, 2 runs (12 atoms, 84 k-points): 10 s (bands at 36 k-points) and 17 s (bands at 135 k-points) on 16 vCPUs (AMD EPYC).", "Our DFT code, r²SCAN DFPT Γ-point phonons, permittivity and Born charges with their ground state (12 atoms, 84 k-points, 525-point k-mesh for the density and further k-points of its own for the field's response): 5.2 min on 16 vCPUs (AMD EPYC)."]}}